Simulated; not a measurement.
{"formula": "Li4Cu3AcF12", "space_group": "Im-3", "property": "orbital make-up of the electronic states", "method": {"name": "r²SCAN+U (U = 3 eV on Cu), with Löwdin's projections of the states", "program": "our DFT code", "known_error": "In our tests on eleven compounds of Cr to Ni, VASP's U, which acts on other orbitals than our DFT code's, gave the d states 1 to 9 points more of the valence edge, in one made the lowest empty state another band's, and moved the d states' centre up by up to 0.4 eV and the anion's p down by up to 0.6 in the five where those were compared, while another choice of orbitals often changes a share by 10 to 60% of itself."}, "notes": ["Our DFT code projects the states on free atoms' orbitals, made orthogonal by Löwdin's method, and our own script averages over energy, so counts and shares are approximate.", "A shell's centre is the mean energy of the middle 80% of its filled states, over all its element's atoms, and its marks are the means around their 10% and 90% points. Its count includes its share of the bonds, so a formally empty shell has one too.", "What a shell has below the lowest energy that is counted, as in the 2s bands of N, O and F, is left out, so its count can be short.", "Energies are from the Fermi level, and states are counted down to −12 eV. A shell may have gaps between its marks, so its centre is a mean and needn't be a level. Weight in a distant band can pull a mark far out, and the centre too.", "The U lowers the filled states of the shell that it acts on and raises the empty ones, so these figures depend on its size.", "Densities of states are of both spins, and are converged to about 5%, except beside narrow peaks and in dips. Those at the Fermi level are averaged over about 0.1 eV, so beside a steep edge they take in its tail.", "The rest of the states lies in shells that aren't named, such as most elements' outer s, or in no orbital, as between the atoms. Most metals' empty p shells aren't projected on, so their neighbours' counts and shares take in part of that weight.", "The d shell of Ac is wide enough to take in part of the neighbours' states, so its weight in the filled states and at the Fermi level can be too high.", "The f shell of Ac is empty in the free atom, so its count is mixed in from other states, and its weight in the filled states and at the Fermi level depends much on the projection.", "The values leave out spin–orbit coupling.", "The remaining notes are on the crystal's structure and ground state.", "r²SCAN+U can choose the wrong magnetic order, or give one to a crystal that really has none."], "caution": "The crystal's structure or ground state is in some doubt; see the notes after the results.", "structure": {"cell": {"a": 7.504}, "sites": [["Li", "8c", 0.25, 0.25, 0.25], ["Cu", "6b", 0, 0.5, 0.5], ["Ac", "2a", 0, 0, 0], ["F", "24g", 0, 0.1755, 0.3033]], "relaxed_in": "r²SCAN+U (U = 3 eV on Cu)", "starting_structure": "a calculated one from the Alexandria database"}, "values": {"filled_shells": {"Cu 3d": {"electrons_per_atom": 9.4, "centre_eV": -4.12, "lower_mark_eV": -6.7, "upper_mark_eV": -3.0}, "Ac 6d": {"electrons_per_atom": 0.9, "centre_eV": -6.53, "lower_mark_eV": -7.6, "upper_mark_eV": -4.5}, "Ac 5f": {"electrons_per_atom": 0.4, "centre_eV": -6.19, "lower_mark_eV": -7.5, "upper_mark_eV": -4.4}, "F 2p": {"electrons_per_atom": 5.7, "centre_eV": -5.75, "lower_mark_eV": -7.2, "upper_mark_eV": -4.2}}, "states_at_the_fermi_level_per_eV_per_atom": 0.76, "mean_states_per_eV_per_atom_in_ranges_from_the_fermi_level": {"−1.5 to 0 eV": 0.033, "−0.3 to 0 eV": 0.17, "0 to 0.3 eV": 0.33, "0 to 1.5 eV": 0.067}, "shares_at_the_fermi_level_percent": {"Cu 3d": 80, "F 2p": 18, "the rest": 2}, "states_at_the_fermi_level_per_eV_per_atom_of_its_element": {"Cu 3d": 4.05, "Ac 6d": 0.062, "Ac 5f": 0.009, "F 2p": 0.23}}, "ground_state": {"method": "r²SCAN+U", "program": "our DFT code", "energy_above_hull_meV_per_atom": 39, "magnetic_order": "ferromagnetic", "kind_of_order_is_decided_in_this_method": false}, "notes_on_the_results": {"notes": ["Within 1.5 eV of the Fermi level the density of states, per eV and atom and averaged over about 0.1 eV, is highest (0.76) at the Fermi level. It stays above half of that from −0.08 to +0.08 eV. Unaveraged, it is under 0.002, as in a gap or a very light band, from about −2.84 to −0.04 eV.", "The remaining notes are on the crystal's structure and ground state.", "The lowest calculated mixture of competing phases rests on the fitted energy of Cu, with which that metal's compounds are usually off by 0.1 eV for each of its atoms, and seldom by over 0.3. Alloys and other metal-rich compounds of Cu are left out in r²SCAN+U, and one of them might lower the mixture.", "The magnetic order is undecided, since the lowest states are too close to rank with confidence.", "The electrons with a U may settle in several states, and this is the lowest that a search found in this cell.", "The ground state's Fermi level lies less than 0.1 eV above a gap of about 2.9 eV, with 1 electron between them for every 20 atoms, and less than 0.1 eV below a gap of about 2.7 eV, with 2 holes between them for every 20 atoms. A functional without exact exchange, or a high symmetry, can spread out a carrier that the real crystal traps.", "The crystal comes out as a metal with its U, which suits insulators: a U favours moments, and an order of charges or orbitals that would open a gap can be missed."]}, "run_times": {"this_property": ["Our DFT code, r²SCAN+U single point with density of states (20 atoms, 7×7×7 k-mesh, 13×13×13 k-mesh for the density of states, spin-polarised): 62 s on 16 vCPUs (Intel Xeon)."]}}